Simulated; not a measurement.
{"series": "A molecule breaks one of a surface atom's bonds (the etchant: HF; the proton's relay: H₂O; the surface: β-Si₃N₄(0001) with 6.0 NH₂ and 6.0 NH per nm²; the site: 1; the atom's bonds to the solid: 3; the kind of bond: an end group's)", "what_changes": "the atom's end groups", "about": "These values are gathered from the members' own records, and the series may have further members that aren't given here. A pair of members is compared in the methods that have both. The methods disagree on it if two put it in opposite orders, each by more than any stated margin, and it's otherwise too close to tell if one is within that margin. Signs are counted likewise. A percentage is null where the mean size is within the margin. Agreement between methods doesn't show that they're right.", "quantities": [{"quantity": "the barrier from the lowest earlier minimum on the surface to the saddle, in eV"}, {"quantity": "the largest rise on the whole way from the reactants to the products, any desorption included, in eV"}, {"quantity": "the saddle's energy from the gas, in eV"}, {"quantity": "the adsorption energy, in eV", "methods_and_checks": [{"for": ["(CF₃), bond to CF₃", "(CH₃), bond to CH₃", "(OH), bond to OH", "Cl, bond to Cl", "H, bond to H"], "about": "Plane-wave PAW DFT on slabs in VASP 6.6.1, with no zero-point terms. A learned potential proposed the structures, r²SCAN+rVV10 converged them, and any other method is a single point on those. Where 17 saddles from the same search were set against experiments, mostly for small molecules on silicon and metals, r²SCAN+rVV10's energy from the gas was off by 0.38 eV on average (70% of their mean size), and too low in 16. Against seven measured activation energies of eliminations from silanes, halodisilanes and germanes in the gas, r²SCAN+rVV10 with zero-point terms was off by 0.18 eV on average (8%), and missed our mark on the changes between like reactions (0.28 eV off, or about 100% of their mean size). On those molecules ωB97M-V (7%) and CCSD(T) (5%) met our marks. The highest step of one atom's removal didn't predict the measured activation energies of eight whole etches of Si and SiO₂, and missed our mark. Three of those, all by halogens or their atoms, had a stage for which no path to a stable product was found, and the other five were off by 0.8 eV on average (about 80%). These checks, and any counts of repeated searches, are from calculations in our DFT code, another code. The quickest 26 of 28 steps that were searched afresh in both codes had the same sort of outcome, though in one a search found only a part of the path. Their r²SCAN+rVV10 barriers and other energies differed by a mean 0.018 eV (under 2%), and by at most 0.05 eV but for two reaction energies (0.13 and 0.28 eV), whose searches probably found different products. The other 2 weren't compared. RPBE has no dispersion term, so can put a state that dispersion binds, as it does a large adsorbed molecule, far too high. The methods' agreement is therefore also counted without it. A value “on a cluster” is a hybrid's on the slab, corrected to the named method on a cluster that is cut from it, and so isn't independent of that hybrid's."}, {"for": ["(OCH₃), bond to OCH₃", "(SH), bond to SH", "Br, bond to Br"], "about": "Plane-wave PAW DFT on slabs in VASP 6.6.1, with no zero-point terms. A learned potential proposed the structures, r²SCAN+rVV10 converged them, and any other method is a single point on those. Where 17 saddles from the same search were set against experiments, mostly for small molecules on silicon and metals, r²SCAN+rVV10's energy from the gas was off by 0.38 eV on average (70% of their mean size), and too low in 16. Against seven measured activation energies of eliminations from silanes, halodisilanes and germanes in the gas, r²SCAN+rVV10 with zero-point terms was off by 0.18 eV on average (8%), and missed our mark on the changes between like reactions (0.28 eV off, or about 100% of their mean size). On those molecules ωB97M-V (7%) and CCSD(T) (5%) met our marks. The highest step of one atom's removal didn't predict the measured activation energies of eight whole etches of Si and SiO₂, and missed our mark. Three of those, all by halogens or their atoms, had a stage for which no path to a stable product was found, and the other five were off by 0.8 eV on average (about 80%). These checks, and any counts of repeated searches, are from calculations in our DFT code, another code. The quickest 26 of 28 steps that were searched afresh in both codes had the same sort of outcome, though in one a search found only a part of the path. Their r²SCAN+rVV10 barriers and other energies differed by a mean 0.018 eV (under 2%), and by at most 0.05 eV but for two reaction energies (0.13 and 0.28 eV), whose searches probably found different products. The other 2 weren't compared. RPBE has no dispersion term, so can put a state that dispersion binds, as it does a large adsorbed molecule, far too high. The methods' agreement is therefore also counted without it."}], "agreement": {"margin": 0.03, "all methods but RPBE and ωB97M-V on a cluster and CCSD(T) on a cluster": {"on_each_pair's_order": {"agree": 6, "disagree": 0, "too_close_to_tell": 22}}, "all methods": {"on_each_pair's_order": {"agree": 1, "disagree": 6, "too_close_to_tell": 21}}, "HSE06-D3(BJ) against r²SCAN+rVV10": {"on_each_pair's_order": {"agree": 6, "disagree": 0, "too_close_to_tell": 22}, "mean_difference": 0.139, "mean_absolute_difference_as_percent_of_the_mean_size": 9.5}, "rev-vdW-DF2 against r²SCAN+rVV10": {"on_each_pair's_order": {"agree": 9, "disagree": 0, "too_close_to_tell": 19}, "mean_difference": 0.102, "mean_absolute_difference_as_percent_of_the_mean_size": 7.1}, "RPBE against r²SCAN+rVV10": {"on_each_pair's_order": {"agree": 3, "disagree": 4, "too_close_to_tell": 21}, "mean_difference": 0.76, "mean_absolute_difference_as_percent_of_the_mean_size": 52.3}, "ωB97M-V on a cluster against r²SCAN+rVV10": {"on_each_pair's_order": {"agree": 3, "disagree": 1, "too_close_to_tell": 6}, "mean_difference": 0.178, "mean_absolute_difference_as_percent_of_the_mean_size": 12.3}, "CCSD(T) on a cluster against r²SCAN+rVV10": {"on_each_pair's_order": {"agree": 2, "disagree": 1, "too_close_to_tell": 3}, "mean_difference": 0.215, "mean_absolute_difference_as_percent_of_the_mean_size": 15.0}}}, {"quantity": "the reaction energy, in eV", "methods_and_checks": [{"for": ["(CF₃), bond to CF₃", "(CH₃), bond to CH₃", "(OH), bond to OH", "Cl, bond to Cl", "H, bond to H"], "about": "Plane-wave PAW DFT on slabs in VASP 6.6.1, with no zero-point terms. A learned potential proposed the structures, r²SCAN+rVV10 converged them, and any other method is a single point on those. Where 17 saddles from the same search were set against experiments, mostly for small molecules on silicon and metals, r²SCAN+rVV10's energy from the gas was off by 0.38 eV on average (70% of their mean size), and too low in 16. Against seven measured activation energies of eliminations from silanes, halodisilanes and germanes in the gas, r²SCAN+rVV10 with zero-point terms was off by 0.18 eV on average (8%), and missed our mark on the changes between like reactions (0.28 eV off, or about 100% of their mean size). On those molecules ωB97M-V (7%) and CCSD(T) (5%) met our marks. The highest step of one atom's removal didn't predict the measured activation energies of eight whole etches of Si and SiO₂, and missed our mark. Three of those, all by halogens or their atoms, had a stage for which no path to a stable product was found, and the other five were off by 0.8 eV on average (about 80%). These checks, and any counts of repeated searches, are from calculations in our DFT code, another code. The quickest 26 of 28 steps that were searched afresh in both codes had the same sort of outcome, though in one a search found only a part of the path. Their r²SCAN+rVV10 barriers and other energies differed by a mean 0.018 eV (under 2%), and by at most 0.05 eV but for two reaction energies (0.13 and 0.28 eV), whose searches probably found different products. The other 2 weren't compared. RPBE has no dispersion term, so can put a state that dispersion binds, as it does a large adsorbed molecule, far too high. The methods' agreement is therefore also counted without it. A value “on a cluster” is a hybrid's on the slab, corrected to the named method on a cluster that is cut from it, and so isn't independent of that hybrid's."}, {"for": ["(OCH₃), bond to OCH₃", "(SH), bond to SH", "Br, bond to Br"], "about": "Plane-wave PAW DFT on slabs in VASP 6.6.1, with no zero-point terms. A learned potential proposed the structures, r²SCAN+rVV10 converged them, and any other method is a single point on those. Where 17 saddles from the same search were set against experiments, mostly for small molecules on silicon and metals, r²SCAN+rVV10's energy from the gas was off by 0.38 eV on average (70% of their mean size), and too low in 16. Against seven measured activation energies of eliminations from silanes, halodisilanes and germanes in the gas, r²SCAN+rVV10 with zero-point terms was off by 0.18 eV on average (8%), and missed our mark on the changes between like reactions (0.28 eV off, or about 100% of their mean size). On those molecules ωB97M-V (7%) and CCSD(T) (5%) met our marks. The highest step of one atom's removal didn't predict the measured activation energies of eight whole etches of Si and SiO₂, and missed our mark. Three of those, all by halogens or their atoms, had a stage for which no path to a stable product was found, and the other five were off by 0.8 eV on average (about 80%). These checks, and any counts of repeated searches, are from calculations in our DFT code, another code. The quickest 26 of 28 steps that were searched afresh in both codes had the same sort of outcome, though in one a search found only a part of the path. Their r²SCAN+rVV10 barriers and other energies differed by a mean 0.018 eV (under 2%), and by at most 0.05 eV but for two reaction energies (0.13 and 0.28 eV), whose searches probably found different products. The other 2 weren't compared. RPBE has no dispersion term, so can put a state that dispersion binds, as it does a large adsorbed molecule, far too high. The methods' agreement is therefore also counted without it."}], "agreement": {"margin": 0.03, "all methods but RPBE and ωB97M-V on a cluster and CCSD(T) on a cluster": {"on_each_pair's_order": {"agree": 24, "disagree": 2, "too_close_to_tell": 2}}, "all methods": {"on_each_pair's_order": {"agree": 24, "disagree": 3, "too_close_to_tell": 1}}, "HSE06-D3(BJ) against r²SCAN+rVV10": {"on_each_pair's_order": {"agree": 24, "disagree": 2, "too_close_to_tell": 2}, "mean_difference": 0.143, "mean_absolute_difference_as_percent_of_the_mean_size": 14.5}, "rev-vdW-DF2 against r²SCAN+rVV10": {"on_each_pair's_order": {"agree": 26, "disagree": 0, "too_close_to_tell": 2}, "mean_difference": 0.0988, "mean_absolute_difference_as_percent_of_the_mean_size": 9.7}, "RPBE against r²SCAN+rVV10": {"on_each_pair's_order": {"agree": 25, "disagree": 3}, "mean_difference": -0.119, "mean_absolute_difference_as_percent_of_the_mean_size": 19.4}, "ωB97M-V on a cluster against r²SCAN+rVV10": {"on_each_pair's_order": {"agree": 9, "disagree": 0, "too_close_to_tell": 1}, "mean_difference": 0.066, "mean_absolute_difference_as_percent_of_the_mean_size": 6.4}, "CCSD(T) on a cluster against r²SCAN+rVV10": {"on_each_pair's_order": {"agree": 6, "disagree": 0}, "mean_difference": 0.0825, "mean_absolute_difference_as_percent_of_the_mean_size": 7.6}}}]}